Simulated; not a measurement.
{"what": "The least recoil energy that knocks Cl off a surface, as in sputtering and in the ion step of plasma atomic layer etching", "surface": "bare Si(100), with buckled dimers (p(2×2)), then modified (added HCl: 2 in the cell, or 1.7 per nm²)", "kick": "It's given to the Cl atom, along the outward normal.", "series": "Other records change the material, its ending, the modifier, its coverage, the kicked atoms or the angle.", "method": "Born–Oppenheimer molecular dynamics in plane-wave PAW DFT, with r²SCAN in VASP, a cutoff of 400 eV and no dipole correction. It has a shifted 2×2 mesh, Gaussian smearing of 0.08 eV, whose free energy it follows, and the PAW files Cl, H and Si.", "search": "The kicked atoms are given one common velocity, and the rest start still, at 0 K. Velocity Verlet moves them on VASP's forces, with no thermostat and a time step that keeps each move under about 0.1 Å. As bonds stretch, the electrons are solved again from spin-polarised starts, and a lower state is taken. A trial near the threshold then goes back to about where that state became the lower. The energy that it still gains is added to the outward motion of the kicked atoms and their ligands. A trial ends once the leading atom has turned back, or has come clear, with whatever it carries, by 2.5 Å more than the covalent radii's sum and at least 4 Å, or by 0.8 Å less once it's over the whole slab and pulled by under 0.2 eV/Å. One that does neither in 1.6 ps or 700 steps, or that nears the slab's next image, counts as not leaving. One that is clear counts as leaving if it has energy to spare. That is its kinetic energy along the normal, less the binding that remains and the numerical drift of the total energy, of which a hot molecule, or one with atoms that weren't kicked, is charged only its rise's share. The binding comes from the slab and the fragment calculated apart, each neutral and as it stands. Kicks are tried until one that takes it off and one that doesn't lie within 6%. That assumes that a stronger kick never does less, which can fail where the atom runs into others or can take them with it. Where that seemed likely, a weaker kick was tried too.", "limits": "This is one site and one direction, and counts only the first flight. What leaves is taken to be neutral, and the electrons stay in their lowest state that was found. Their total spin is free to change, which a real flight may be too quick for, and would then cost more. There are no vibrations, which would spread the threshold, and no spin–orbit coupling, which would lower it for a heavy open-shell atom. It isn't the ion energy at which sputtering begins, since an ion passes on only part of its energy, and that has to be turned outwards.", "check_against_measurements": "Three thresholds in r²SCAN were checked against electron-beam damage. A threshold's largest part is the energy to free an atom, which was checked by 24 elements' cohesive energies, without zero-point or spin–orbit terms. In r²SCAN those are a mean of 0.36 eV (6%) off, and the differences between elements 0.51 eV (25%), of which 94% have the right sign. The three thresholds meet the marks that were set beforehand, but those differences miss theirs, of 20%, so a comparison between elemental solids is rough. Its bonds to other elements weren't checked.", "slab": "Cl₂H₁₈Si₅₆, over 118 Å². The slab was cut from the bulk crystal, with 7 atomic layers and an H-capped back. The lowest 2 layers and their H are held. Of the surface before its modification: The p(2×2) buckling stands in for the real face's closely related c(4×2). The modified layer is the lowest, in r²SCAN+rVV10 in our DFT code, of those that learned potentials proposed after 4,501 trial structures. A plasma leaves a layer that is less ordered, and often thicker. Its lattice is r²SCAN+rVV10's, from our DFT code. Its free atoms were relaxed in r²SCAN in VASP, to a largest force of 0.02 eV/Å.", "threshold_in_r²SCAN": {"eV": 4.94, "between_eV": [4.777, 5.04], "found": "where the spare energy vanishes, by interpolation", "the_Cl_leaves_just_above_it_as": "Cl", "ratio_to_the_frozen_removal_energy": 1.2}, "the_kicked_atoms": {"about": "In r²SCAN, before the kick. Bonds are judged by distance, up to 1.25 times the covalent radii's sum, but none is counted between a compound's cations, and only one for an H on a non-metal. Bader's charges scatter by about 0.1 e between like atoms, and divide a bond between the host's own atoms unreliably.", "kicked_mass_Da": 35.5, "depth_of_the_Cl_under_the_highest_atom_Å": 0.0, "bonds_to_the_rest_Å": {"Cl–Si": [2.07]}, "Bader_charges_e": {"the_kicked_Cl": -0.75, "mean_of_the_atoms_that_hold_it": {"Si": 0.67}}, "the_slab's_gap_on_these_k_points_eV": 0.78}, "frozen_removal_energy": {"about": "The energy to take the kicked atoms far away with every atom frozen, theirs and the slab's, as single points on the r²SCAN structure. The slab and the free atoms are each neutral, and each the lowest that a few starting spins led to. The other methods start from r²SCAN's electronic states, and only rVV10 has long-range dispersion. Nothing relaxes, so it's more than a desorption energy.", "eV": {"r²SCAN": 4.11, "r²SCAN+rVV10": 4.21, "PBEsol": 4.38, "RPBE": 3.88, "HSE06": 4.13}, "the_methods": "agree that it costs energy", "spread_eV": 0.49, "spread_%_of_r²SCAN's": 12.0, "moments_in_r²SCAN_μB": {"free Cl": 1, "the slab that is left": 1.0}}, "trials_in_r²SCAN": [{"kick_eV": 4.777, "outcome": "Cl comes clear, but would fall back", "after_fs": 111, "steps_calculated": 52, "highest_rise_Å": 2.82, "kinetic_energy_along_the_normal_eV": 0.3, "binding_that_remains_eV": 0.49, "spare_eV": -0.22, "gained_by_changes_of_spin_state_eV": 0.02, "drift_of_the_total_energy_%_of_the_kick": 0.7}, {"kick_eV": 5.04, "outcome": "Cl leaves", "after_fs": 95, "steps_calculated": 45, "highest_rise_Å": 2.84, "kinetic_energy_along_the_normal_eV": 0.63, "binding_that_remains_eV": 0.46, "spare_eV": 0.14, "gained_by_changes_of_spin_state_eV": 0.02, "drift_of_the_total_energy_%_of_the_kick": 0.6}, {"kick_eV": 6.06, "outcome": "Cl leaves", "after_fs": 70, "steps_calculated": 35, "highest_rise_Å": 2.85, "kinetic_energy_along_the_normal_eV": 1.83, "binding_that_remains_eV": 0.4, "spare_eV": 1.39, "gained_by_changes_of_spin_state_eV": 0.02, "drift_of_the_total_energy_%_of_the_kick": 0.6}], "the_slowest_flight_that_left": {"about": "In r²SCAN, after the kick of 5.04 eV. The rise, the kinetic energy and the pull are along the normal, for the centre of mass of the kicked atoms with any ligands that hung on them, less any that have broken away. Their moment is that within the PAW spheres, which hold only part of it.", "columns": ["fs", "rise_Å", "kinetic_energy_eV", "the_cell's_potential_energy_eV", "pull_back_eV_per_Å", "moment_μB"], "rows": [[10.16, 0.51, 4.11, 0.9, 2.59, 0.0], [22.47, 1.04, 2.78, 2.07, 2.3, 0.0], [35.67, 1.5, 1.82, 2.96, 1.85, 0.0], [55.47, 2.04, 1.02, 3.76, 0.99, 0.32], [77.47, 2.51, 0.72, 4.03, 0.37, 0.41]], "hardest_pull_eV_per_Å": 2.61, "at_a_rise_of_Å": 0.6, "as_Cl_comes_clear": {"angle_from_the_normal_deg": 17, "kinetic_energy_of_its_sideways_motion_eV": 0.06, "kinetic_energy_of_the_slab_eV": 0.29, "largest_move_of_an_atom_of_the_slab_Å": 0.36}}, "least_energy_of_a_particle_that_could_give_the_kick": {"about": "By the kinematics of one elastic head-on collision, from the r²SCAN threshold. They hold only for one direct hit from behind the atom, as by an electron that has crossed a thin foil, and aren't thresholds for a plasma's ions.", "an_ion_eV": {"He": 13.5, "Ne": 5.34, "Ar": 4.96, "Kr": 5.91, "Xe": 7.38}, "an_electron_keV": 74.4}, "tests_of_the_method": {"The frozen removal energy in r²SCAN on a Γ-centred 3×3 mesh": {"eV": 4.11, "difference_eV": 0.0, "difference_%": 0.0}}, "structure": {"about": "In Å, with atoms counted from 0.", "cell": [[10.872, 0.0, 0.0], [0.0, 10.872, 0.0], [0.0, 0.0, 24.9]], "symbols": ["Si", "Si", "Si", "Si", "Si", "Si", "Si", "Si", "Si", "Si", "Si", "Si", "Si", "Si", "Si", "Si", "H", "H", "H", "H", "H", "H", "H", "H", "H", "H", "H", "H", "H", "H", "H", "H", "Si", "Si", "Si", "Si", "Si", "Si", "Si", "Si", "Si", "Si", "Si", "Si", "Si", "Si", "Si", "Si", "Si", "Si", "Si", "Si", "Si", "Si", "Si", "Si", "Si", "Si", "Si", "Si", "Si", "Si", "Si", "Si", "Si", "Si", "Si", "Si", "Si", "Si", "Si", "Si", "Cl", "H", "Cl", "H"], "positions": [[5.436, 5.436, 2.928], [8.154, 8.154, 2.928], [5.436, 0.0, 2.928], [8.154, 2.718, 2.928], [0.0, 5.436, 2.928], [2.718, 8.154, 2.928], [0.0, 0.0, 2.928], [2.718, 2.718, 2.928], [9.513, 6.795, 4.287], [1.359, 9.513, 4.287], [9.513, 1.359, 4.287], [1.359, 4.077, 4.287], [4.077, 6.795, 4.287], [6.795, 9.513, 4.287], [4.077, 1.359, 4.287], [6.795, 4.077, 4.287], [4.622, 4.638, 2.007], [6.25, 6.233, 2.007], [7.356, 7.339, 2.007], [8.951, 8.968, 2.007], [4.644, 10.056, 2.0], [6.227, 0.815, 2.0], [7.338, 1.927, 2.0], [8.969, 3.509, 2.0], [0.791, 6.251, 2.0], [10.08, 4.62, 2.0], [3.533, 8.945, 2.0], [1.903, 7.362, 2.0], [0.814, 0.798, 2.007], [10.057, 10.074, 2.007], [1.92, 1.904, 2.007], [3.515, 3.532, 2.007], [8.175, 5.415, 5.643], [0.03, 8.116, 5.64], [8.134, 0.017, 5.643], [10.833, 2.753, 5.645], [2.709, 5.445, 5.646], [5.402, 8.193, 5.641], [2.728, 10.864, 5.647], [5.475, 2.683, 5.645], [1.365, 6.774, 7.083], [4.069, 9.535, 7.088], [1.339, 1.374, 6.922], [4.101, 4.067, 6.921], [6.793, 6.811, 6.898], [9.515, 9.495, 6.904], [6.811, 1.354, 7.098], [9.496, 4.079, 7.102], [0.008, 5.425, 8.499], [2.709, 8.158, 8.466], [-0.033, 0.012, 8.226], [2.721, 2.72, 8.252], [5.475, 5.429, 8.227], [8.15, 8.15, 8.228], [5.43, 10.885, 8.5], [8.156, 2.71, 8.524], [4.161, 6.746, 9.706], [6.875, 9.448, 9.72], [4.089, 1.514, 9.786], [6.673, 4.112, 9.758], [9.446, 6.874, 9.719], [1.254, 9.56, 9.718], [9.63, 1.302, 9.765], [1.349, 3.924, 9.786], [3.425, 4.682, 10.505], [5.968, 7.635, 10.921], [2.012, 0.75, 10.501], [5.034, 3.164, 11.208], [7.662, 5.911, 10.913], [10.332, 8.672, 10.965], [8.647, 10.388, 10.956], [0.404, 2.268, 11.196], [5.44, 8.144, 12.859], [8.257, 10.738, 12.351], [8.191, 5.453, 12.862], [10.745, 8.287, 12.343]], "held_atoms": [0, 1, 2, 3, 4, 5, 6, 7, 8, 9, 10, 11, 12, 13, 14, 15, 16, 17, 18, 19, 20, 21, 22, 23, 24, 25, 26, 27, 28, 29, 30, 31], "kicked_atoms": [72], "direction_of_the_kick": [0, 0, 1], "moves_of_over_0.2_Å_by_the_end_of_the_trial_at_5.04_eV": {"Si 56": [0.06, 0.1, 0.27], "Si 57": [-0.1, -0.06, 0.27], "Si 65": [-0.03, 0.02, 0.36], "Si 68": [-0.04, 0.05, 0.23], "Cl 72": [0.29, -0.29, 2.84], "Cl 74": [0.12, -0.13, 0.1]}}, "run_times": ["r²SCAN relaxation in VASP (76 atoms): 238 s on 32 vCPUs (Intel Xeon).", "single point in VASP (r²SCAN), 7 runs (75 to 76 atoms): 59 to 413 s each on 32 vCPUs (AMD EPYC, Intel Xeon).", "single points of a free atom or molecule in VASP, in several spin states (r²SCAN) (1 atoms): 31 s on 16 vCPUs (AMD EPYC).", "a leg of a r²SCAN trajectory in VASP, 4 runs (76 atoms): 2,120 to 4,767 s each on 32 vCPUs (AMD EPYC, Intel Xeon).", "single points in VASP (r²SCAN, r²SCAN+rVV10, PBEsol, RPBE), 2 runs (75 to 76 atoms): 155 to 235 s each on 32 vCPUs (AMD EPYC).", "single points of a free atom or molecule in VASP, in several spin states (r²SCAN, r²SCAN+rVV10, PBEsol, RPBE) (1 atoms): 41 s on 16 vCPUs (AMD EPYC).", "r²SCAN single point in VASP, with Bader's charges by critic2 (76 atoms): 89 s on 32 vCPUs (AMD EPYC).", "single points in VASP (r²SCAN, HSE06), 2 runs (75 to 76 atoms): 712 to 830 s each on 32 vCPUs (AMD EPYC).", "single points of a free atom or molecule in VASP, in several spin states (r²SCAN, HSE06) (1 atoms): 42 s on 16 vCPUs (Intel Xeon)."]}